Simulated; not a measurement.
{"formula": "CaZnAs", "space_group": "C2/m", "property": "effective masses", "method": {"name": "r²SCAN without spin–orbit coupling or phonons, as the bare bands' conductivity masses, averaged over each edge's carriers at 300 K", "program": "The DFT code and BoltzTraP2 26.3.1", "known_error": "In our tests against HSE06 with spin–orbit coupling, r²SCAN's mean masses were 8% off for the electrons of 12 semiconductors and 13% off for the holes of nine, which were mostly too light."}, "notes": ["A carrier's mass is the harmonic mean over directions.", "The distance to the next band is the least at one k-point, among the states within 0.1 eV of the edge.", "Coordinates of k are in the reciprocal axes of the conventional cell."], "structure": {"cell": {"a": 10.035, "b": 4.213, "c": 6.537, "beta": 100.32}, "sites": [["Ca", "4i", 0.1211, 0, 0.2845], ["Zn", "4i", 0.3887, 0, 0.0662], ["As", "4i", 0.1743, 0, 0.7484]], "relaxed_in": "r²SCAN", "starting_structure": "a calculated one from the Open Quantum Materials Database"}, "values": {"electron_mass_mₑ": 0.4, "electron_masses_by_direction_mₑ": {"along b": 0.26, "at 8° from a": 0.31, "at 8° from the normal to the ab plane": 2.5}, "electron_density_of_states_mass_mₑ": 0.66, "effective_density_of_conduction_states_at_300_K_per_cm3": 1.4e+19, "conduction_bottom_at": "zone-boundary point k = (0, 0, 0.5)", "distance_to_the_next_conduction_band_eV": 0.48, "hole_mass_mₑ": 0.6, "hole_masses_by_direction_mₑ": {"at 22° from [10−1]": 0.3, "along b": 0.78, "at 2° from [101]": 2.4}, "hole_density_of_states_mass_mₑ": 1.1, "effective_density_of_valence_states_at_300_K_per_cm3": 2.9e+19, "valence_top_at": "zone-boundary point k = (1, 0, 0)", "distance_to_the_next_valence_band_eV": 0.73}, "ground_state": {"method": "r²SCAN", "program": "dft", "energy_above_hull_meV_per_atom": 80, "magnetic_order": "none"}, "notes_on_the_results": {"notes": ["The remaining notes are on the crystal's structure and ground state.", "At its size, the gap in r²SCAN is typically 20 to 40% too narrow, by our tests, and can be under half the real one."]}, "run_times": {"this_property": ["r²SCAN single point with band energies (6 atoms, 192 k-points, bands at 113 k-points): 14 s on 4 vCPUs (AMD EPYC).", "r²SCAN single point with band energies, 4 runs (6 atoms, 192 k-points): from 6 s to 15 s (both of those: bands at 320 k-points) on 16 vCPUs (AMD EPYC), summing to 41 s.", "BoltzTraP2, band interpolation and Boltzmann transport (6 atoms, 2 bands, 635 irreducible k-points): 7 s on 4 vCPUs (AMD EPYC).", "Together these used 12 vCPU-minutes."]}}